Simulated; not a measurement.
{"formula": "Zr5C3As2", "space_group": "R-3m", "property": "plasma frequency and Fermi velocity", "method": {"name": "r²SCAN", "program": "The DFT code and BoltzTraP2 26.3.1", "known_error": "In our tests on 28 metals, its plasma frequencies missed the measured ones by 13% in the median and were mostly too high, most of all in the magnets Fe and FeSn, at 1.7 and 2.6 times the measured."}, "notes": ["BoltzTraP2 interpolated the bands from 352 irreducible k-points. The sums over the Fermi surface are at 300 K, without spin–orbit coupling. The plasma frequency is Drude's, unscreened. All electrons are taken to have one mean free path λ, which isn't calculated. Correlations that make electrons heavier are left out."], "structure": {"cell": {"a": 3.46, "c": 45.658}, "sites": [["Zr", "3a", 0, 0, 0], ["Zr", "6c", 0, 0, 0.1944], ["Zr", "6c", 0, 0, 0.277], ["C", "3b", 0, 0, 0.5], ["C", "6c", 0, 0, 0.3636], ["As", "6c", 0, 0, 0.0979]], "relaxed_in": "r²SCAN", "starting_structure": "a calculated one, made by putting other elements into a structure from the Materials Project or the Crystallography Open Database and relaxing it with the learned potential PET-OMat"}, "values": {"plasma_frequency_eV": 3.99, "rms_fermi_velocity_1e5_m_per_s": 4.93, "resistivity_times_mean_free_path_1e-16_ohm_m2": 15.8, "lowest_plasma_frequency_eV": 1.82, "highest_plasma_frequency_eV": 4.71, "resistivity_times_mean_free_path_along_best_axis_1e-16_ohm_m2": 11.4, "resistivity_times_mean_free_path_along_worst_axis_1e-16_ohm_m2": 69.4}, "ground_state": {"method": "r²SCAN", "program": "dft", "energy_above_hull_meV_per_atom": 16, "magnetic_order": "none"}, "notes_on_the_results": {"notes": ["The plasma frequency is 4.71 eV in the ab plane and 1.82 along c, with a root mean square of 3.99. On their own k-mesh, these sums have 0.39 states per eV and atom at the Fermi level.", "The resistivity times λ is 11.4 × 10⁻¹⁶ Ω m² in the ab plane and 69.4 along c, with a harmonic mean of 15.8."]}, "run_times": {"this_property": ["r²SCAN single point with band energies (10 atoms, 361 k-points, bands at 52 k-points): 23 s on 4 vCPUs (AMD EPYC).", "r²SCAN single point with band energies, 4 runs (10 atoms, 361 k-points): from 11 s to 17 s (both of those: bands at 320 k-points) on 16 vCPUs (AMD EPYC), summing to 57 s.", "BoltzTraP2, band interpolation and Boltzmann transport, 3 runs (10 atoms): from 5 s (6 bands, 52 irreducible k-points) to 5 s (7 bands, 352 irreducible k-points) on 4 vCPUs (Intel Xeon), summing to 15 s.", "Together these used 18 vCPU-minutes."]}}